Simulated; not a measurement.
{"formula": "TlTaO3", "space_group": "P-31c", "property": "spin–orbit splittings at the band edges", "method": {"name": "r²SCAN with spin–orbit coupling", "program": "dft", "known_error": "In our tests on 11 semiconductors with no atom heavier than tellurium, r²SCAN's split-off energies were typically 5% under the measured ones (in Carrier and Wei, arXiv:cond-mat/0403409), while its gaps are usually too narrow, and its spin splittings have had only one test against measurement (Sakano et al., arXiv:1205.3005)."}, "notes": ["The bands, and so the gap, were made self-consistent with spin–orbit coupling, with no atom moved.", "The crystal has an inversion, which with time reversal keeps every level twofold, so no band's spins are split.", "Coordinates of k are in the reciprocal axes of the conventional cell.", "The remaining notes are on the crystal's structure and ground state.", "The gap in r²SCAN+rVV10 is typically 20 to 30% too narrow, by our tests.", "With spin–orbit coupling a gap in r²SCAN+rVV10 is usually too narrow, so it needn't be nearer the real one than the gap without."], "values": {"r²SCAN_gap_without_the_coupling_eV": 2.42, "r²SCAN_gap_with_the_coupling_eV": 2.28, "valence_top_at": "Γ", "conduction_bottom_at": "near k = (0.33, 0.33, 0.25)", "valence_spin_splitting_meV": 0, "valence_spin_splitting_coefficient_α_eV_Å": 0, "conduction_spin_splitting_meV": 0, "conduction_spin_splitting_coefficient_α_eV_Å": 0}, "structure": {"cell": {"a": 5.353, "c": 13.563}, "sites": [["Tl", "4f", "1/3", "2/3", 0.5596], ["Ta", "2a", 0, 0, 0.25], ["Ta", "2c", "1/3", "2/3", 0.25], ["O", "12i", 0.0596, 0.3334, 0.168]], "relaxed_in": "r²SCAN+rVV10", "starting_structure": "a calculated one from the Open Quantum Materials Database"}, "ground_state": {"method": "r²SCAN+rVV10", "program": "dft", "energy_above_hull_meV_per_atom": 39, "magnetic_order": "none"}, "notes_on_the_results": {"notes": ["Without the coupling, neither edge is a threefold level that lies clear of the other bands, so no split-off energy is given.", "The remaining notes are on the crystal's structure and ground state.", "The crystal lies 39 meV per atom above another structure of this formula, one from the Materials Project in space group C2/c."]}, "run_times": {"this_property": ["r²SCAN single point, 2 runs (20 atoms): 8 s (48 k-points) and 26 s (147 k-points) on 4 vCPUs (Intel Xeon).", "r²SCAN single point with band energies, 2 runs (20 atoms, 48 k-points): 8 s (bands at 37 k-points) and 10 s (bands at 42 k-points) on 16 vCPUs (Intel Xeon).", "r²SCAN single point with band energies, 2 runs (20 atoms, 48 k-points): 28 s (bands at 15 k-points) and 36 s (bands at 21 k-points) on 4 vCPUs (Intel Xeon).", "r²SCAN+SOC single point with band energies (20 atoms, 48 k-points, with a search for the band edges over many further k-points): 26 s on 16 vCPUs (Intel Xeon).", "Together these used 18 vCPU-minutes."]}}